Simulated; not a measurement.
{"formula": "Ti2In2N", "space_group": "R-3m", "property": "surface energy and work function", "of": {"face": "(1 0 -1 4)", "termination": "TiIn, with N at 0.48 Å beneath it as cut"}, "method": {"name": "r²SCAN on a slab", "program": "dft", "known_error": "In our r²SCAN tests, work functions were 0.2 eV too low on average and up to 0.7 (37 faces of 16 crystals), and five elements' mean surface energies within 21% of measurement; compounds' are untested."}, "notes": ["The surface stress is rough: in our test on one face of a metal, it went from 0.8 to 1.9 N/m with the mesh and the thickness.", "The cut breaks 18.5 Ti–Ti (2.80 to 3.14 Å), 12.4 In–In (3.14 Å), 6.2 Ti–In (2.96 Å) and 6.2 Ti–N (2.11 Å) bonds per nm², for the two new faces together.", "The slab is bare and stoichiometric. A learned potential (PET-OMat) chose its cut and starting positions, from which r²SCAN relaxed it. A reconstruction may have been missed, and no other thickness was tried."], "values": {"surface_energy_J_per_m2": 1.02, "work_function_eV": 3.88, "tensile_surface_stress_averaged_over_directions_N_per_m": 1.8, "outer_atoms_move_out_from_slab_middle_A": {"Ti": -0.29, "In": 0.14}}, "structure": {"cell": {"a": 3.143, "c": 28.895}, "sites": [["Ti", "6c", 0, 0, 0.2964], ["In", "6c", 0, 0, 0.4513], ["N", "3a", 0, 0, 0]], "relaxed_in": "r²SCAN", "starting_structure": "a calculated one from the Alexandria database", "slab": {"atoms": 30, "thickness_A": 15.3, "surface_cell": {"a": 3.14, "b": 10.29, "gamma": 90.0}}}, "ground_state": {"method": "r²SCAN", "program": "dft", "energy_above_hull_meV_per_atom": 35, "magnetic_order": "none"}, "run_times": {"this_property": ["The learned potential PET-OMat, first guess at the structure, which DFT may not use (5 atoms): 6 s on 4 vCPUs (AMD EPYC).", "The learned potential PET-OMat, screening and relaxations of candidate slabs, 3 runs (at most 112 atoms): from 58 s (1 face) to 2.9 min (14 faces) on 16 vCPUs (AMD EPYC), summing to 5.4 min.", "r²SCAN relaxation in a fixed cell (10 atoms, 144 k-points, cell with vacuum, 5 steps): 21 s on 4 vCPUs (AMD EPYC).", "r²SCAN single point, 2 runs: 19 s (10 atoms, 324 k-points, cell with vacuum) and 21 s (5 atoms, 2,268 k-points) on 4 vCPUs (Intel Xeon).", "r²SCAN relaxation in a fixed cell, 3 runs (cell with vacuum): from 43 s (30 atoms, 48 k-points, 6 steps) to 2.6 min (60 atoms, 24 k-points, 7 steps) on 16 vCPUs (AMD EPYC), summing to 4.7 min.", "r²SCAN single point, 4 runs: from 40 s (10 atoms, 1,296 k-points) to 1.9 min (30 atoms, 108 k-points, cell with vacuum) on 16 vCPUs (AMD EPYC), summing to 5.5 min.", "r²SCAN single point, 2 runs (5 atoms): 58 s (2,808 k-points) and 64 s (2,592 k-points) on 4 vCPUs (AMD EPYC).", "Together these used 4.4 vCPU-hours.", "These runs were for 4 cuts of its faces together."]}}